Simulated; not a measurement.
{"formula": "K3Pu2ZrTe6", "space_group": "C2/m", "property": "orbital make-up of the electronic states", "method": {"name": "r²SCAN+rVV10, with Löwdin's projections of the states", "program": "our DFT code", "known_error": "In our tests on 61 crystals, our DFT code and VASP agreed within 0.05 eV on a centre and 1 point on a share nine times in ten, but another choice of orbitals often changes a share by 10 to 60% of itself, and typically moves a centre by 0.1 eV, or by 0.3 for an early metal's d and 0.7 for a metal's p."}, "notes": ["Our DFT code projects the states on free atoms' orbitals, made orthogonal by Löwdin's method, and our own script averages over energy, so counts and shares are approximate.", "A shell's centre is the mean energy of the middle 80% of its filled states, over all its element's atoms, and its marks are the means around their 10% and 90% points. Its count includes its share of the bonds, so a formally empty shell has one too.", "Energies are from the valence-band top, and states are counted down to −12 eV, or −17 for K 3p, Pu 6d, Zr 4d, Te 5s and Te 5p. A shell may have gaps between its marks, so its centre is a mean and needn't be a level. Weight in a distant band can pull a mark far out, and the centre too.", "In reality the 5f states of Pu are much changed by spin–orbit coupling and by correlation, which are left out, so their figures are only a rough guide.", "The shares of the highest filled and the lowest empty state are means over any states that are degenerate with them. Those within 0.3 eV can differ, since a flatter band nearby can outweigh that state.", "The rest of the states lies in shells that aren't named, such as most elements' outer s, or in no orbital, as between the atoms. Most metals' empty p shells aren't projected on, so their neighbours' counts and shares take in part of that weight.", "The d shell of Pu is wide enough to take in part of the neighbours' states, so its weight in the filled states can be too high.", "These states are calculated without spin–orbit coupling, which would split Te 5p.", "The remaining notes are on the crystal's structure and ground state.", "A partly filled 5f shell has several states in r²SCAN, and a calculation can end in one that is up to 0.1 eV per atom above the lowest, with another gap and another ranking of the magnetic orders.", "r²SCAN+rVV10 can choose the wrong magnetic order, or give one to a crystal that really has none."], "caution": "The crystal's structure or ground state is in some doubt; see the notes after the results.", "values": {"filled_shells": {"K 3p": {"electrons_per_atom": 6.0, "centre_eV": -14.85, "lower_mark_eV": -14.9, "upper_mark_eV": -14.8}, "Pu 6d": {"electrons_per_atom": 2.0, "centre_eV": null, "lower_mark_eV": null, "upper_mark_eV": -2.0}, "Pu 5f": {"electrons_per_atom": 5.5, "centre_eV": -0.92, "lower_mark_eV": -2.0, "upper_mark_eV": -0.3}, "Zr 4d": {"electrons_per_atom": 2.7, "centre_eV": -2.87, "lower_mark_eV": null, "upper_mark_eV": -0.3}, "Te 5s": {"electrons_per_atom": 1.7, "centre_eV": -11.16, "lower_mark_eV": -11.6, "upper_mark_eV": -10.5}, "Te 5p": {"electrons_per_atom": 4.7, "centre_eV": -2.77, "lower_mark_eV": -3.9, "upper_mark_eV": -1.7}}, "shares_within_0.3_eV_of_the_valence_band_top_percent": {"Pu 5f": 53, "Zr 4d": 34, "Te 5p": 5, "Pu 6d": 4, "the rest": 3}, "shares_within_0.3_eV_of_the_conduction_band_bottom_percent": {"Pu 5f": 69, "Zr 4d": 16, "Te 5p": 6, "Pu 6d": 6, "the rest": 3}, "shares_of_the_highest_filled_state_percent": {"Pu 5f": 62, "Zr 4d": 29, "Te 5p": 4, "Pu 6d": 2, "the rest": 2}, "shares_of_the_lowest_empty_state_percent": {"Pu 5f": 59, "Zr 4d": 24, "Pu 6d": 8, "Te 5p": 4, "the rest": 5}}, "structure": {"cell": {"a": 7.69, "b": 13.462, "c": 8.522, "beta": 107.93}, "sites": [["K", "2a", 0, 0, 0], ["K", "4g", 0, 0.327, 0], ["Pu", "4h", 0, 0.1641, 0.5], ["Zr", "2d", 0, 0.5, 0.5], ["Te", "4i", 0.2569, 0, 0.7149], ["Te", "8j", 0.227, 0.3424, 0.7106]], "relaxed_in": "r²SCAN+rVV10", "starting_structure": "a calculated one from the Alexandria database"}, "ground_state": {"method": "r²SCAN+rVV10", "program": "our DFT code", "energy_above_hull_meV_per_atom": 3, "magnetic_order": "antiferromagnetic"}, "notes_on_the_results": {"notes": ["Part of Pu 6d lies far down, among the s bands, which pull its lower mark down to −11.2 eV, and can pull its centre too, which comes out at −4.26 eV, so neither is given as a value.", "Part of Zr 4d lies far down, among the s bands, which pull its lower mark down to −6.6 eV, so that isn't given as a value.", "The highest energy at which K 3p holds most of the states is −14.80 eV, and the next band begins 2.80 eV above that.", "The remaining notes are on the crystal's structure and ground state.", "The ground state's moments on plutonium are the spins alone, without the orbital moments that spin–orbit coupling brings. The real moments on plutonium, and their order, may be quite different, or they may vanish.", "In its magnetic order, a distortion strains the crystal by up to 1.1% and shifts atoms by up to 0.04 Å, which is averaged out in the structure that is given.", "The ground state's band edges weren't searched for again with spin–orbit coupling, so its gap with that may be too wide.", "Calculated moments can open a gap as narrow as this crystal's in one that is really a metal, as r²SCAN's do in TaSe₂, though a real gap may also be wider."]}, "run_times": {"this_property": ["Our DFT code, r²SCAN+rVV10 single point with density of states (24 atoms, 48 k-points, 280-point k-mesh for the density of states, spin-polarised): 23 min on 16 vCPUs (Intel Xeon)."]}}